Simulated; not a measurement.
{"formula": "Ti3Bi", "space_group": "Cmcm", "property": "magnetic ground state among collinear orders", "method": {"name": "r²SCAN", "program": "dft", "known_error": "On metals with no moment on V to Ni or in an f shell in our tests, it told rightly whether a magnet has a net moment or is an antiferromagnet in 4 of 7, gave moments to 7 of 18 that have no magnetic order, and made weak magnets' moments several times too large. Its competing phases and elements may have used any of our builds. Put on one zero, their energies agreed within 0.13 meV per atom in nine of ten, but about one magnetic run in fifty ended in another state."}, "notes": ["The moments are spins alone, and a site's is that within a sphere whose radius is about 0.4 of its atom's shortest bond.", "A label such as Ti1 counts that element's sites, in the structure's order.", "The values with spin–orbit coupling rest on a further run, with no atom moved and the spins started along c. All the others leave it out.", "r²SCAN can give a metal moments that are too large, or that the real one lacks, and can choose the wrong order."], "caution": "Some of these results are doubtful; see the notes after them.", "structure": {"cell": {"a": 6.249, "b": 9.967, "c": 4.819}, "sites": [["Ti", "4c", 0, 0.1283, 0.25], ["Ti", "8g", 0.2412, 0.4098, 0.25], ["Bi", "4c", 0, 0.6695, 0.25]], "relaxed_in": "r²SCAN", "starting_structure": "a calculated one from the Open Quantum Materials Database"}, "values": {"magnetic_order": "antiferromagnetic", "kind_of_order_is_decided_in_this_method": true, "net_moment_μB_per_formula_unit": 0.0, "site_moments_μB": {"Ti1": [0.48, -0.48], "Ti2": [0.86, -0.86, 0.43, -0.43]}, "with_spin_orbit": {"sizes_of_spin_moments_μB": {"Ti": {"from": 0.44, "to": 0.88}}}, "without_it_on_the_same_k_points": {"sizes_of_spin_moments_μB": {"Ti": {"from": 0.4, "to": 0.86}}}, "list_of_orders": [{"order": "the ground state's order (spins opposed in half of the Ti1–Ti2 pairs at 2.73 Å, half at 2.93 Å, 2/3 of the Ti2–Ti2 pairs at 2.99 Å and all of the Ti1–Ti2 pairs at 3.16 Å)", "energy_meV_per_magnetic_atom": -8.0}, {"order": "parallel spins (0.8 μB on only 1/3 of the Ti)", "energy_meV_per_magnetic_atom": 0}, {"order": "spins opposed in none of the Ti1–Ti2 pairs at 2.73 Å, none at 2.93 Å, none of the Ti2–Ti2 pairs at 2.99 Å and all of the Ti1–Ti2 pairs at 3.16 Å (0.2 to 0.7 μB on Ti)", "energy_meV_per_magnetic_atom": 1.1}, {"order": "spins opposed in all of the Ti1–Ti2 pairs at 2.73 Å, none at 2.93 Å, 2/3 of the Ti2–Ti2 pairs at 2.99 Å and all of the Ti1–Ti2 pairs at 3.16 Å (0.2 to 0.5 μB on Ti)", "energy_meV_per_magnetic_atom": 12.5}]}, "ground_state": {"method": "r²SCAN", "program": "dft", "energy_above_hull_meV_per_atom": 26}, "notes_on_the_results": {"notes": ["By their coarse meshes of k-points, the list's energies can be several meV off.", "The crystal lies 26 meV per atom above another structure of this formula, one from our own calculations in space group C2/m.", "Spins are opposed in half of the Ti1–Ti2 pairs at 2.71 Å and in half at 2.93 Å.", "This is the lowest state found from 11 collinear starts. The list's distances and energies, per Ti, are from rougher runs with fewer k-points, on the structure relaxed from parallel spins. With the two compared states relaxed and with the full k-points, this state lies 13.8 meV per Ti below parallel spins. The list leaves out further states, from +5.5 up.", "In its magnetic order, a distortion strains the crystal by up to 1.1% and shifts atoms by up to 0.05 Å, which is averaged out in the structure that is given."]}}